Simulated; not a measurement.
{"formula": "Ba3Ta2S8", "space_group": "P2/m", "property": "Seebeck coefficient against doping and temperature", "of": {"carriers": "electrons"}, "method": {"name": "Boltzmann equation at a constant relaxation time, on r²SCAN's bands with spin–orbit coupling and without rVV10", "program": "The DFT code and BoltzTraP2 26.3.1", "known_error": "In our tests on 18 doped crystals with gaps under 1 eV in r²SCAN, it missed 76 measured coefficients by 24 μV/K in the median, and nine in ten by under 100. Our checks add no k-points between the lines that a note describes, so a value can occasionally be off by several times what they show, above all where many bands cross near an edge, as in a supercell."}, "notes": ["Each mass is that of one parabolic band with as many electrons and the same conductivity or Seebeck coefficient. Those are of the electrons alone, and count the undoped crystal's own among them.", "The values without an axis are for grains of all orientations side by side. In so low a symmetry the axes are the conductivity's principal ones, which are found anew at each doping and temperature.", "While one sign of carrier conducts, the coefficient depends on how the relaxation time changes with energy, and not on its length. The second set of values has scattering in proportion to the density of states, which in doped crystals missed measurements by more, nearly always falling short, and sometimes had the wrong sign.", "The highest power factor is sought among the dopings of 10¹⁷ to 10²¹ per cm³ that give the coefficient the carriers' own sign, and leave the Fermi level within 0.5 eV of the gap.", "Doping only moves the Fermi level in the static crystal's bands, which is crude at 10²¹ per cm³. Phonon drag and polarons are left out, and whether the crystal can be so doped or so heated isn't calculated."], "caution": "Some of these results are doubtful; see the notes after them.", "structure": {"cell": {"a": 11.969, "b": 6.859, "c": 12.598, "beta": 108.95}, "sites": [["Ba", "1a", 0, 0, 0], ["Ba", "2m", 0.0949, 0, 0.365], ["Ba", "2m", 0.4555, 0, 0.3095], ["Ba", "2n", 0.2205, 0.5, 0.6564], ["Ba", "2n", 0.3171, 0.5, 0.0363], ["Ta", "1d", 0.5, 0, 0], ["Ta", "1h", 0.5, 0.5, 0.5], ["Ta", "2m", 0.2292, 0, 0.8276], ["Ta", "2n", 0.2329, 0.5, 0.3235], ["S", "2m", 0.1757, 0, 0.6315], ["S", "2m", 0.3208, 0, 0.0461], ["S", "2n", 0.0764, 0.5, 0.3952], ["S", "2n", 0.4441, 0.5, 0.2991], ["S", "4o", 0.1148, 0.257, 0.8465], ["S", "4o", 0.1871, 0.2479, 0.1977], ["S", "4o", 0.3469, 0.254, 0.4845], ["S", "4o", 0.4086, 0.2421, 0.8541]], "relaxed_in": "r²SCAN+rVV10", "starting_structure": "a measured one from the Crystallography Open Database"}, "values": {"net_doping_per_cm3": [1e+18, 1e+19, 1e+20, 1e+21], "seebeck_coefficient_microvolt_per_K": {"300 K": [-409, -219, -76, -14], "600 K": [-505, -310, -135, -20], "900 K": [-499, -364, -179, -31]}, "seebeck_coefficient_with_scattering_by_density_of_states_microvolt_per_K": {"300 K": [-354, -166, -30, 29], "600 K": [-440, -245, -72, 38], "900 K": [-468, -297, -111, 34]}, "seebeck_coefficient_by_axis_microvolt_per_K": {"best conducting": {"300 K": [-409, -218, -78, -29], "600 K": [-510, -316, -145, -40], "900 K": [-491, -376, -194, -50]}, "second": {"300 K": [-409, -219, -74, null], "600 K": [-502, -306, -130, null], "900 K": [-526, -356, -168, -5]}, "third": {"300 K": [-408, -218, -73, 10], "600 K": [-500, -304, -125, 12], "900 K": [-474, -350, -161, 1]}}, "conductivity_over_relaxation_time_1e18_per_ohm_m_s": {"300 K": [0.051, 0.5, 4.1, 15], "600 K": [0.042, 0.41, 3.5, 14], "900 K": [0.038, 0.33, 2.9, 12]}, "conductivity_over_relaxation_time_by_axis_1e18_per_ohm_m_s": {"best conducting": {"300 K": [0.066, 0.65, 5.3, 27], "600 K": [0.055, 0.54, 4.7, 25], "900 K": [0.053, 0.45, 4.0, 22]}, "second": {"300 K": [0.054, 0.53, 4.3, null], "600 K": [0.044, 0.43, 3.7, 11], "900 K": [0.038, 0.33, 2.9, 9.8]}, "third": {"300 K": [0.033, 0.32, 2.6, 5.7], "600 K": [0.027, 0.26, 2.2, 5.4], "900 K": [0.023, 0.2, 1.7, 5.0]}}, "undoped_seebeck_coefficient_microvolt_per_K": {"600 K": -302, "900 K": -248}, "undoped_seebeck_coefficient_with_scattering_by_density_of_states_microvolt_per_K": {"600 K": -598, "900 K": -431}, "undoped_seebeck_coefficient_by_axis_microvolt_per_K": {"best conducting": {"600 K": -165, "900 K": -153}, "second": {"600 K": -516, "900 K": -444}, "third": {"600 K": -326, "900 K": -220}}, "undoped_conductivity_over_relaxation_time_1e18_per_ohm_m_s": {"600 K": 0.00047, "900 K": 0.016}, "undoped_conductivity_over_relaxation_time_by_axis_1e18_per_ohm_m_s": {"best conducting": {"600 K": 0.00069, "900 K": 0.025}, "second": {"600 K": 0.00041, "900 K": 0.014}, "third": {"600 K": 0.00032, "900 K": 0.01}}, "undoped_carriers_of_each_sign_per_cm3": {"600 K": 7600000000000000.0, "900 K": 3.5e+17}, "fermi_level_above_the_conduction_band_bottom_eV": {"300 K": [-0.06, 0.01, 0.13, 0.4], "600 K": [-0.18, -0.06, 0.1, 0.39], "900 K": [-0.32, -0.15, 0.05, 0.36]}, "conductivity_mass_in_electron_masses": {"300 K": [0.55, 0.57, 0.69, 1.9], "600 K": [0.67, 0.68, 0.8, 2.0], "900 K": [0.85, 0.86, 0.98, 2.3]}, "seebeck_mass_in_electron_masses": {"300 K": [0.52, 0.52, 0.56, 0.47], "600 K": [0.55, 0.55, 0.57, 0.34], "900 K": [0.57, 0.57, 0.57, 0.35]}, "highest_power_factor_over_relaxation_time_1e10_W_per_m_K2_s": {"300 K": 2.8, "600 K": 6.6, "900 K": 9.2}, "doping_at_that_power_factor_per_cm3": {"300 K": 3e+19, "600 K": 7e+19, "900 K": 1e+20}, "seebeck_coefficient_at_that_power_factor_microvolt_per_K": {"300 K": -139, "600 K": -156, "900 K": -173}, "gap_of_these_bands_eV": 0.92}, "ground_state": {"method": "r²SCAN+rVV10", "program": "dft", "energy_above_hull_meV_per_atom": 0, "magnetic_order": "none"}, "notes_on_the_results": {"notes": ["The undoped crystal's own electrons and holes change the coefficient by 10 μV/K or more up to 10¹⁸ per cm³ at 900 K, and the second set's often at heavier doping and lower temperature too. Those values hang on the gap, and on giving electrons and holes the same relaxation time. r²SCAN usually makes a gap too narrow. HSE06 gives these bands a gap of 1.35 eV.", "The bands have a gap of 0.92 eV, against a gap of 0.93 eV without spin–orbit coupling.", "Within 0.3 eV of their bottom, the conduction bands have minima at Γ (one valley).", "The sums count the calculated bands' states within 1.2 eV of the band edges, with BoltzTraP2's limit on the Fermi function's argument (fd._FD_XMAX) set to 60. For the second set, our script finds the mean squared velocity at each energy in bins of 0.005 meV, on up to eight randomly shifted k-meshes.", "BoltzTraP2 interpolated the bands from 183 k-points that symmetry leaves distinct, and misses further points near the edges by about 2 meV. The crystal's lattice planes lie up to 11.9 Å apart, so each k-point near a band edge was put on a line of 12 across the zone, at right angles to those planes. As a check, the sums were repeated with lines of half as many, and with a Fourier series that is smoother from one line to the next, each time with other random shifts. That changes the given tables of Seebeck coefficients and conductivities by 5% or less, with a coefficient's size taken as at least 86 μV/K and at most 500. Any that it changes by over 5%, or doesn't give, is null, as is an axis's coefficient wherever its conductivity is. So is any mass or power factor that rests on one, or itself changes by over 10%, or whose best doping isn't settled.", "The undoped values hang on the gap, and the coefficient above all on the assumption that electrons and holes have the same relaxation time. At 600 K they hold only for a perfect crystal, since a real one's defects can outnumber so few carriers. At 300 K so few carriers cross the gap that they aren't given.", "The remaining notes are on the crystal's structure and ground state.", "At its size, the gap in r²SCAN+rVV10 is typically 20 to 40% too narrow, by our tests, and can be under half the real one."]}, "run_times": {"this_property": ["r²SCAN single point (39 atoms, 12 k-points): 41 s on 4 vCPUs (AMD EPYC).", "r²SCAN single point (39 atoms, 48 k-points): 22 s on 16 vCPUs (AMD EPYC).", "r²SCAN single point with band energies, 3 runs (39 atoms, 32 k-points): from 24 s (bands at 10 k-points) to 54 s (bands at 73 k-points) on 16 vCPUs (AMD EPYC), summing to 1.8 min.", "r²SCAN+SOC single point with band energies, 3 runs (39 atoms, 24 k-points): from 2.0 min (bands at 18 k-points) to 3.9 min (bands at 61 k-points) on 16 vCPUs (Intel Xeon), summing to 8.1 min.", "r²SCAN+SOC single point with band energies (39 atoms, 24 k-points, bands at 125 k-points): 21 min on 16 vCPUs (Intel Xeon).", "BoltzTraP2, band interpolation and Boltzmann transport, 3 runs (39 atoms, 30 bands): from 18 s (183 irreducible k-points) to 22 s (105 irreducible k-points) on 4 vCPUs (Intel Xeon), summing to 60 s.", "BoltzTraP2, band interpolation and search for valleys (39 atoms, 30 bands, 64 irreducible k-points): 2 s on 4 vCPUs (AMD EPYC).", "Together these used 8.4 vCPU-hours."]}}